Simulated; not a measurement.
{"formula": "Hf6Pd7Ga16", "space_group": "Fm-3m", "property": "relaxed structure and formation energy", "method": {"name": "r²SCAN", "program": "dft", "known_error": "On alloys and other crystals with few anions or none in our tests, it missed measured formation enthalpies by 0.05 eV per atom and volumes by 1.5% on average. Its competing phases and elements may have used any of our builds. Put on one zero, their energies agreed within 0.13 meV per atom in nine of ten, but about one magnetic run in fifty ended in another state."}, "notes": ["A learned potential took the relaxation's first steps, and DFT finished it. No distortion of lower symmetry was looked for, except any that an order of spins or orbitals brings, so the crystal may be unstable against one.", "The values with spin–orbit coupling rest on a further run, with no atom moved. All the others leave it out.", "The hull is built from a list of measured and predicted phases of these elements, in the same method. Most of those were relaxed by a learned potential and then loosely by DFT, which in a few left the potential's cell as it was.", "In our tests the cohesive energies of 22 transition metals missed by 0.4 eV per atom on average, and a compound carries its elements' errors in proportion.", "The states at the Fermi level are averaged over about 0.1 eV.", "A label such as Pd1 counts that element's sites, in the structure's order.", "The formation energy is relative to hcp Hf, fcc Pd (ferromagnetic in r²SCAN, unlike the real metal; the moments lower that metal by about 10 meV per Pd atom) and α-Ga.", "Our list of phases has no other structure of this formula, so none was compared."], "values": {"formation_energy_eV_per_atom": -0.554, "energy_above_hull_meV_per_atom": 52, "cohesive_energy_eV_per_atom": 4.43, "band_gap_eV": 0.0, "states_at_fermi_level_per_eV_per_atom": 0.16, "unenhanced_sommerfeld_coefficient_mJ_per_K2_per_mol_of_atoms": 0.38, "density_g_per_cm3": 10.34, "volume_Å3_per_atom": 16.24, "magnetic_order": "none", "formation_energy_with_spin_orbit_eV_per_atom": -0.552, "band_gap_with_spin_orbit_eV": 0.0, "states_at_fermi_level_with_spin_orbit_per_eV_per_atom": 0.16, "dimensions_of_bonding": 3, "is_polar": false, "nearest_neighbours_Å": {"Pd–Ga": 2.52, "Hf–Ga": 2.82}, "neighbours": {"Hf": "8 Ga (4 at 2.82 and 4 at 3.19 Å), 4 Pd at 3.19 Å and 4 Hf at 3.24 Å", "Pd1": "8 Ga at 2.60 Å [cube]", "Pd2": "8 Ga (4 at 2.52 and 4 at 2.70 Å) and 4 Hf at 3.19 Å [icosahedron]", "Ga1": "4 Pd (1 at 2.60 and 3 at 2.70 Å), 6 Ga (3 at 2.77 and 3 at 3.01 Å) and 3 Hf at 3.19 Å", "Ga2": "3 Pd at 2.52 Å, 6 Ga (3 at 2.77 and 3 at 3.12 Å) and 3 Hf at 2.82 Å [icosahedron]"}, "lowest_mixture_of_other_formulas": [{"formula": "Hf2Ga3", "space_group": "Fdd2", "share_of_atoms": 0.517, "formation_energy_eV_per_atom": -0.561, "structure_is_from": "the Materials Project"}, {"formula": "PdGa", "space_group": "P2_13", "share_of_atoms": 0.483, "formation_energy_eV_per_atom": -0.656, "structure_is_from": "the Materials Project"}], "energy_above_that_mixture_meV_per_atom": 52}, "structure": {"cell": {"a": 12.35}, "sites": [["Hf", "24e", 0.3145, 0, 0], ["Pd", "4a", 0, 0, 0], ["Pd", "24d", 0, 0.25, 0.25], ["Ga", "32f", 0.1217, 0.1217, 0.1217], ["Ga", "32f", 0.3394, 0.3394, 0.3394]], "relaxed_in": "r²SCAN", "before_relaxation": {"source": "a calculated one from the Materials Project", "space_group": "Fm-3m", "cell": {"a": 12.462}, "sites": [["Hf", "24e", 0.3145, 0, 0], ["Pd", "4a", 0, 0, 0], ["Pd", "24d", 0, 0.25, 0.25], ["Ga", "32f", 0.1218, 0.1218, 0.1218], ["Ga", "32f", 0.3406, 0.3406, 0.3406]]}}, "notes_on_the_results": {"notes": ["The relaxed crystal is itself among the listed phases, one from the Materials Project, and the Materials Project or the COD lists a sample in its space group.", "No lower state came from starting with parallel spins."]}, "run_times": {"relaxation_and_ground_state": ["The learned potential PET-MAD, first guess at the structure, which DFT may not use (29 atoms): 15 s on 4 vCPUs (AMD EPYC).", "r²SCAN single point, 4 runs (29 atoms): from 17 s (4×4×4 k-mesh, light settings) to 27 s (4×4×4 k-mesh, spin-polarised, light settings) on 4 vCPUs (AMD EPYC), summing to 94 s.", "r²SCAN single point (29 atoms, 6×6×6 k-mesh): 20 s on 16 vCPUs (AMD EPYC).", "r²SCAN relaxation (29 atoms, 5×5×5 k-mesh, 4 steps): 13 s on 16 vCPUs (AMD EPYC).", "r²SCAN single point with band energies (29 atoms, 5×5×5 k-mesh, bands at 32 k-points): 15 s on 16 vCPUs (AMD EPYC).", "r²SCAN single point with density of states (29 atoms, 4×4×4 k-mesh, 8×8×8 k-mesh for the density of states): 19 s on 16 vCPUs (AMD EPYC).", "r²SCAN+SOC single point with density of states (29 atoms, 4×4×4 k-mesh, 8×8×8 k-mesh for the density of states): 63 s on 16 vCPUs (AMD EPYC).", "Together these used 42 vCPU-minutes."]}}